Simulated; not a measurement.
{"series": "Knocking Si, kicked with any ligands of its own, off a rearranged form of amorphous SiO₂ with OH, along the normal, after a modification (added HF)", "what_changes": "the coverage, and with it the site", "about": "These values are gathered from the members' own records, and the series may have further members that aren't given here. A pair of members is compared in the methods that have both. The methods disagree on it if two put it in opposite orders, each by more than any stated margin, and it's otherwise too close to tell if one is within that margin. Signs are counted likewise. A percentage is null where the mean size is within the margin. Agreement between methods doesn't show that they're right.", "quantities": [{"quantity": "the least kick that takes it off, in eV", "methods_and_checks": ["Molecular dynamics in r²SCAN in VASP, on few k-points, with each threshold found to within 3%. Where surfaces are compared, each has one site, chosen for its few bonds to the host, and beside a foreign atom if any is. It needn't be the easiest site. A group's atoms all get the same velocity, and the threshold for a recoil of just one of them could be quite different. A sample was searched again in other functionals. Three thresholds in r²SCAN were checked against electron-beam damage. A threshold's largest part is the energy to free an atom, which was checked by 24 elements' cohesive energies, without zero-point or spin–orbit terms. In r²SCAN those are a mean of 0.36 eV (6%) off, and the differences between elements 0.51 eV (25%), of which 94% have the right sign. The three thresholds meet the marks that were set beforehand, and those differences miss theirs, of 20%. Neither check has a surface of this sort, so it's unchecked."], "members": [{"member": "none: Si(OH) from atom 64, with 3 bonds to O", "note": "After a weaker kick it comes back while moving fast sideways, and might then bounce off.", "r²SCAN": 25.0}, {"member": "1 in the cell, or 0.7 per nm²: SiF(OH) from atom 63, with 2 bonds to O", "note": "SiFO(OH) leaves. Its own record lists doubts.", "r²SCAN": 15.1}, {"member": "4 in the cell, or 2.8 per nm²: SiF₂ from atom 64, with 2 bonds to O", "note": "SiF₂O leaves.", "r²SCAN": 20.2}, {"member": "6 in the cell, or 4.1 per nm²: SiF₂(OH) from atom 82, with 1 bond to O", "note": "After a weaker kick it comes back while moving fast sideways, and might then bounce off. Its own record lists doubts.", "r²SCAN": 14.9}]}, {"quantity": "the frozen removal energy, in eV", "methods_and_checks": ["In VASP, on few k-points. The energy to take the kicked atoms far away with every atom frozen, theirs and the slab's, as single points on the r²SCAN structure. The slab and the free atoms are each neutral, and each the lowest that a few starting spins led to. The other methods start from r²SCAN's electronic states, and only rVV10 has long-range dispersion. Nothing relaxes, so it's more than a desorption energy. It can't be measured."], "members": [{"member": "none: Si(OH) from atom 64, with 3 bonds to O", "r²SCAN": 15.64, "r²SCAN+rVV10": 15.79, "PBEsol": 15.79, "RPBE": 14.26, "HSE06": 15.56}, {"member": "1 in the cell, or 0.7 per nm²: SiF(OH) from atom 63, with 2 bonds to O", "note": "Its own record lists doubts.", "r²SCAN": 10.99, "r²SCAN+rVV10": 11.21, "PBEsol": 10.84, "RPBE": 9.63, "HSE06": 10.76}, {"member": "4 in the cell, or 2.8 per nm²: SiF₂ from atom 64, with 2 bonds to O", "r²SCAN": 10.39, "r²SCAN+rVV10": 10.65, "PBEsol": 10.28, "RPBE": 8.86, "HSE06": 10.04}, {"member": "6 in the cell, or 4.1 per nm²: SiF₂(OH) from atom 82, with 1 bond to O", "note": "Its own record lists doubts.", "r²SCAN": 7.25, "r²SCAN+rVV10": 7.5, "PBEsol": 7.29, "RPBE": 6.27, "HSE06": 7.06}], "agreement": {"margin": 0.1, "all methods": {"on_each_member's_sign": {"agree": 4, "disagree": 0}, "on_each_pair's_order": {"agree": 6, "disagree": 0}}, "r²SCAN+rVV10 against r²SCAN": {"on_each_member's_sign": {"agree": 4, "disagree": 0}, "on_each_pair's_order": {"agree": 6, "disagree": 0}, "mean_difference": 0.22, "mean_absolute_difference_as_percent_of_the_mean_size": 2.0, "mean_absolute_difference_in_changes_between_members_as_percent_of_their_mean_size": 1.4}, "PBEsol against r²SCAN": {"on_each_member's_sign": {"agree": 4, "disagree": 0}, "on_each_pair's_order": {"agree": 6, "disagree": 0}, "mean_difference": -0.0175, "mean_absolute_difference_as_percent_of_the_mean_size": 1.0, "mean_absolute_difference_in_changes_between_members_as_percent_of_their_mean_size": 4.1}, "RPBE against r²SCAN": {"on_each_member's_sign": {"agree": 4, "disagree": 0}, "on_each_pair's_order": {"agree": 6, "disagree": 0}, "mean_difference": -1.31, "mean_absolute_difference_as_percent_of_the_mean_size": 11.9, "mean_absolute_difference_in_changes_between_members_as_percent_of_their_mean_size": 6.5}, "HSE06 against r²SCAN": {"on_each_member's_sign": {"agree": 4, "disagree": 0}, "on_each_pair's_order": {"agree": 6, "disagree": 0}, "mean_difference": -0.213, "mean_absolute_difference_as_percent_of_the_mean_size": 1.9, "mean_absolute_difference_in_changes_between_members_as_percent_of_their_mean_size": 3.3}}}]}